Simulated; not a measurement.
{"series": "Loss of Et from YEtZ2 as a radical, in the gas", "what_changes": "the ligand Z, which stays", "about": "These values are gathered from the members' own records, and the series may have further members that aren't given here. A pair of members is compared in the methods that have both. The methods disagree on it if two put it in opposite orders, each by more than any stated margin, and it's otherwise too close to tell if one is within that margin. Signs are counted likewise. A percentage is null where the mean size is within the margin. Agreement between methods doesn't show that they're right.", "quantities": [{"quantity": "the reaction's enthalpy at 298 K, in kJ/mol", "methods_and_checks": ["Single points, in Gaussian bases, on PBE0-D3(BJ) structures, with shared vibrational and spin–orbit terms. CCSD(T) is in a triple-zeta basis, with MP2's correction to quadruple zeta. A member may never have been made. The check that follows covers only the members that are marked as within it. On 30 measured transition metals' bond enthalpies (nearly all to F, Cl or methyl, and none of them to Zr or Hf), ωB97M-V is off by a mean of 18 kJ/mol (4.8%), and passes the marks that were set beforehand."], "members": [{"member": "YCp2Et (Z = Cp)", "note": "The DFT code warned of YCp2 in CCSD(T) (large singles), so that method's value is less sure.", "ωB97M-V": 285.9, "PBE0-D3(BJ)": 266.5, "r²SCAN-D4": 258.7, "ωB97M(2)": 275.3, "CCSD(T)": 280.7}, {"member": "YEtCl2 (Z = Cl)", "ωB97M-V": 278.5, "PBE0-D3(BJ)": 264.2, "r²SCAN-D4": 256.1, "ωB97M(2)": 268.2, "CCSD(T)": 274.4}], "agreement": {"margin": 4.0, "all methods": {"on_each_member's_sign": {"agree": 2, "disagree": 0}, "on_each_pair's_order": {"agree": 0, "disagree": 0, "too_close_to_tell": 1}}, "PBE0-D3(BJ) against ωB97M-V": {"on_each_member's_sign": {"agree": 2, "disagree": 0}, "on_each_pair's_order": {"agree": 0, "disagree": 0, "too_close_to_tell": 1}, "mean_difference": -16.8, "mean_absolute_difference_as_percent_of_the_mean_size": 6.0, "mean_absolute_difference_in_changes_between_members_as_percent_of_their_mean_size": 68.9}, "r²SCAN-D4 against ωB97M-V": {"on_each_member's_sign": {"agree": 2, "disagree": 0}, "on_each_pair's_order": {"agree": 0, "disagree": 0, "too_close_to_tell": 1}, "mean_difference": -24.8, "mean_absolute_difference_as_percent_of_the_mean_size": 8.8, "mean_absolute_difference_in_changes_between_members_as_percent_of_their_mean_size": 64.9}, "ωB97M(2) against ωB97M-V": {"on_each_member's_sign": {"agree": 2, "disagree": 0}, "on_each_pair's_order": {"agree": 1, "disagree": 0}, "mean_difference": -10.4, "mean_absolute_difference_as_percent_of_the_mean_size": 3.7, "mean_absolute_difference_in_changes_between_members_as_percent_of_their_mean_size": 4.1}, "CCSD(T) against ωB97M-V": {"on_each_member's_sign": {"agree": 2, "disagree": 0}, "on_each_pair's_order": {"agree": 1, "disagree": 0}, "mean_difference": -4.65, "mean_absolute_difference_as_percent_of_the_mean_size": 1.6, "mean_absolute_difference_in_changes_between_members_as_percent_of_their_mean_size": 14.9}}}, {"quantity": "the length of the bond that breaks, in Å", "methods_and_checks": ["Relaxed in PBE0-D3(BJ), in the DFT code. On 33 measured gas-phase bond lengths, PBE0-D3(BJ) is off by a mean of 0.009 Å (0.5%), and passes the marks that were set beforehand."], "members": [{"member": "YCp2Et (Z = Cp)", "PBE0-D3(BJ)": 2.356}, {"member": "YEtCl2 (Z = Cl)", "PBE0-D3(BJ)": 2.285}]}]}